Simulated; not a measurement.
{"formula": "CsMgH3", "space_group": "R-3m", "property": "surface energy and band edges", "of": {"face": "(1 0 -1 1)", "termination": "half a plane of CsH, with Cs at 1.12 Å beneath it as cut"}, "method": {"name": "r²SCAN on a slab, with HSE06 for the band edges that are marked so", "program": "dft", "known_error": "In our tests on ten faces, ionisation energies were on average 0.4 eV off in HSE06 and 0.8 in r²SCAN, and up to 1.1 and 1.7 too low (MgO), and seven faces' affinities 0.3 and 0.4 eV off on average, and up to 0.9 and 1.2; the surface energy is untested."}, "notes": ["The cut leaves half of one plane on each side, and a face that ends in a whole plane can have very different values.", "The cut breaks 25.2 Cs–H (3.12 to 3.22 Å) and 2.1 Mg–H (2.07 Å) bonds per nm², for the two new faces together.", "The slab is bare and stoichiometric. A learned potential (PET-OMat) chose its cut and starting positions, from which r²SCAN relaxed it, with its middle held. A reconstruction may have been missed.", "The remaining notes are on the crystal's structure and ground state.", "The measured crystal that matches it was made under high pressure, and may be only metastable at normal pressure.", "The gap in r²SCAN is typically 20 to 30% too narrow, by our tests."], "structure": {"cell": {"a": 6.232, "c": 22.249}, "sites": [["Cs", "3a", 0, 0, 0], ["Cs", "6c", 0, 0, 0.2132], ["Mg", "3b", 0, 0, 0.5], ["Mg", "6c", 0, 0, 0.3791], ["H", "9e", 0.5, 0, 0], ["H", "18h", 0.1362, 0.8638, 0.5591]], "relaxed_in": "r²SCAN", "starting_structure": "a measured one, of the deuterated compound, from the Crystallography Open Database", "slab": {"atoms": 90, "thickness_A": 15.7, "surface_cell": {"a": 6.23, "b": 15.26, "gamma": 90.0}}}, "values": {"surface_energy_J_per_m2": 0.27, "ionisation_energy_eV": 3.8, "electron_affinity_eV": 0.52, "ionisation_energy_hse06_eV": 4.18, "electron_affinity_hse06_eV": 0.51, "tensile_surface_stress_averaged_over_directions_N_per_m": 0.2, "outer_atoms_move_out_from_slab_middle_A": {"Cs": -0.06, "H": -0.29}}, "ground_state": {"method": "r²SCAN", "program": "dft", "energy_above_hull_meV_per_atom": 0, "magnetic_order": "none"}, "notes_on_the_results": {"notes": ["Another cut of this face gives 0.27 J/m², as the mean of its two sides."]}, "run_times": {"this_property": ["The learned potential PET-OMat, first guess at the structure, which DFT may not use (15 atoms): 8 s on 4 vCPUs (AMD EPYC).", "The learned potential PET-OMat, screening and relaxations of candidate slabs, 3 runs (at most 128 atoms): from 1.7 min (1 face) to 6.1 min (13 faces) on 16 vCPUs, summing to 9.6 min.", "r²SCAN single point, 8 runs (cell with vacuum): from 9 s (45 atoms, 8 k-points) to 44 s (75 atoms, 12 k-points) on 16 vCPUs, summing to 3.2 min.", "r²SCAN single point, 9 runs: from 6 s (15 atoms, 56 k-points) to 74 s (60 atoms, 8 k-points, cell with vacuum) on 4 vCPUs, summing to 4.3 min.", "r²SCAN relaxation in a fixed cell, 2 runs (cell with vacuum, 4 steps): 56 s (30 atoms, 9 k-points) and 2.4 min (60 atoms, 6 k-points) on 4 vCPUs (Intel Xeon).", "r²SCAN relaxation in a fixed cell, 6 runs (cell with vacuum): from 13 s (45 atoms, 6 k-points, 4 steps) to 62 s (75 atoms, 6 k-points, 4 steps) on 16 vCPUs, summing to 3.2 min.", "r²SCAN single point with band energies, 4 runs (cell with vacuum): from 45 s (45 atoms, 16 k-points, bands at 13 k-points) to 99 s (75 atoms, 12 k-points, bands at 16 k-points) on 16 vCPUs (Intel Xeon), summing to 4.8 min.", "r²SCAN single point with band energies, 2 runs (15 atoms, bands at 1 k-point): 7 s (25 k-points) and 7 s (36 k-points) on 4 vCPUs (Intel Xeon).", "HSE06 single point with band energies (15 atoms, 25 k-points, bands at 2 k-points): 11 s on 16 vCPUs (AMD EPYC).", "HSE06 single point, 4 runs (cell with vacuum): from 21 s (45 atoms, 4 k-points) to 33 s (60 atoms, 2 k-points) on 16 vCPUs, summing to 1.7 min.", "Together these used 6.6 vCPU-hours.", "These runs were for 4 cuts of its faces together."]}}